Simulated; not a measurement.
{"formula": "RbTlGeOSe2", "space_group": "C2/m", "property": "Bader charges", "method": {"name": "r²SCAN+rVV10, with Bader's analysis of the density", "program": "our DFT code", "known_error": "In our tests on over 100 crystals, our DFT code's and VASP's mean charges of an element differed by 0.01 e in the median, and by about 0.3 e at most, in perchlorates, where our DFT code's match a calculation with all the electrons."}, "notes": ["Sites are numbered by element in the order of the structure's list, and are given only where an element's atoms differ by 0.05 e or more.", "A Bader charge is not an oxidation state: in a salt it's usually smaller, and in an alloy it also counts how the atoms share the space.", "Our own script averages the atoms' charges, and gives any maximum of the density on a bond between two like atoms of a non-metal or metalloid to those atoms.", "The values leave out spin–orbit coupling.", "The remaining notes are on the crystal's structure and ground state.", "The gap in r²SCAN+rVV10 is typically 20 to 30% too narrow, by our tests."], "structure": {"cell": {"a": 13.086, "b": 6.61, "c": 9.914, "beta": 129.23}, "sites": [["Rb", "4i", 0.2147, 0, 0.1137], ["Tl", "4i", 0.1061, 0, 0.3816], ["Ge", "4i", 0.4021, 0, 0.8295], ["O", "4g", 0, 0.3075, 0], ["Se", "4i", 0.1904, 0, 0.7376], ["Se", "4i", 0.426, 0, 0.6199]], "relaxed_in": "r²SCAN+rVV10", "starting_structure": "a calculated one from the Open Quantum Materials Database"}, "values": {"mean_charges_e": {"Rb": 0.83, "Tl": 0.51, "Ge": 1.6, "O": -1.29, "Se": -0.83}, "charges_of_unlike_sites_e": {"Se1": -0.87, "Se2": -0.79}, "mean_basin_volumes_Å3": {"Rb": 28.7, "Tl": 31.7, "Ge": 12.4, "O": 17.3, "Se": 38.0}}, "ground_state": {"method": "r²SCAN+rVV10", "program": "our DFT code", "energy_above_hull_meV_per_atom": 29, "magnetic_order": "none"}, "notes_on_the_results": {"notes": ["The remaining notes are on the crystal's structure and ground state.", "The crystal's relaxation began in space group P-1 with 12 atoms in the primitive cell, and ended within 0.03 Å of the higher symmetry of space group C2/m."]}, "run_times": {"this_property": ["Our DFT code, r²SCAN+rVV10 single point with Bader charges (12 atoms, 120 k-points): 21 s on 16 vCPUs (Intel Xeon)."]}}